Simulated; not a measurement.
{"formula": "MnIr5", "space_group": "Cm", "property": "relaxed structure and formation energy", "method": {"name": "r²SCAN", "program": "dft", "known_error": "On magnetic metals in our tests, it missed measured formation enthalpies by 0.08 eV per atom and volumes by 2% on average. Its competing phases and elements may have used any of our builds. Put on one zero, their energies agreed within 0.13 meV per atom in nine of ten, but about one magnetic run in fifty ended in another state."}, "notes": ["A learned potential took the relaxation's first steps, and DFT finished it. No distortion of lower symmetry was looked for, except any that an order of spins or orbitals brings, so the crystal may be unstable against one.", "The values with spin–orbit coupling rest on a further run, with no atom moved and the spins started along c. All the others leave it out.", "The hull is built from a list of measured and predicted phases of these elements, in the same method. Most of those were relaxed by a learned potential and then loosely by DFT, which in a few left the potential's cell as it was.", "In our tests the cohesive energies of 22 transition metals missed by 0.4 eV per atom on average, and a compound carries its elements' errors in proportion.", "The states at the Fermi level are averaged over about 0.1 eV.", "A label such as Ir1 counts that element's sites, in the structure's order.", "The formation energy is relative to antiferromagnetic δ-Mn (lower in r²SCAN than its usual form) and fcc Ir.", "r²SCAN can give a metal moments that are too large, or that the real one lacks, and can choose the wrong order."], "values": {"formation_energy_eV_per_atom": -0.121, "energy_above_hull_meV_per_atom": 60, "cohesive_energy_eV_per_atom": 6.6, "band_gap_eV": 0.0, "states_at_fermi_level_per_eV_per_atom": 0.95, "unenhanced_sommerfeld_coefficient_mJ_per_K2_per_mol_of_atoms": 2.24, "density_g_per_cm3": 19.94, "volume_Å3_per_atom": 14.1, "magnetic_order": "antiferromagnetic", "kind_of_order_is_decided_in_this_method": true, "net_moment_μB_per_formula_unit": 0.0, "formation_energy_with_spin_orbit_eV_per_atom": -0.123, "band_gap_with_spin_orbit_eV": 0.0, "states_at_fermi_level_with_spin_orbit_per_eV_per_atom": 0.95, "dimensions_of_bonding": 3, "is_polar": true, "nearest_neighbours_Å": {"Ir–Ir": 2.67, "Mn–Ir": 2.68}, "neighbours": {"Mn": "10 Ir at 2.68 to 2.73 Å and 2 Mn at 2.73 Å [anticuboctahedron]", "Ir1": "11 Ir at 2.67 to 2.74 Å and 1 Mn at 2.71 Å [anticuboctahedron]", "Ir2": "10 Ir at 2.67 to 2.79 Å and 2 Mn at 2.71 Å [anticuboctahedron]", "Ir3": "10 Ir at 2.68 to 2.74 Å and 2 Mn at 2.73 Å [anticuboctahedron]", "Ir4": "10 Ir at 2.68 to 2.79 Å and 2 Mn at 2.69 Å [anticuboctahedron]", "Ir5": "3 Mn at 2.68 Å and 9 Ir at 2.69 to 2.74 Å [anticuboctahedron]"}, "lowest_mixture_of_other_formulas": [{"formula": "MnIr7", "space_group": "Fm-3m", "share_of_atoms": 0.889, "formation_energy_eV_per_atom": -0.144, "structure_is_from": "Alexandria"}, {"formula": "MnIr", "space_group": "P4/mmm", "share_of_atoms": 0.111, "formation_energy_eV_per_atom": -0.471, "structure_is_by_analogy": true}], "energy_above_that_mixture_meV_per_atom": 60}, "structure": {"cell": {"a": 9.884, "b": 2.729, "c": 6.489, "beta": 104.78}, "sites": [["Mn", "2a", 0, 0, 0], ["Ir", "2a", 0.0545, 0, 0.6114], ["Ir", "2a", 0.3325, 0, 0.6725], ["Ir", "2a", 0.3845, 0, 0.278], ["Ir", "2a", 0.662, 0, 0.3288], ["Ir", "2a", 0.7223, 0, 0.9476]], "relaxed_in": "r²SCAN", "before_relaxation": {"source": "a calculated one from the Alexandria database", "space_group": "Cm", "cell": {"a": 9.957, "b": 2.757, "c": 6.455, "beta": 104.71}, "sites": [["Mn", "2a", 0, 0, 0], ["Ir", "2a", 0.0561, 0, 0.6152], ["Ir", "2a", 0.3365, 0, 0.6774], ["Ir", "2a", 0.389, 0, 0.2763], ["Ir", "2a", 0.6645, 0, 0.3295], ["Ir", "2a", 0.721, 0, 0.9481]]}}, "notes_on_the_results": {"notes": ["Another structure of this formula, one from Alexandria in space group P2/m, lies 42 meV per atom below the crystal. That structure has a formation energy of −0.163 eV per atom and 14.1 Å³ per atom, and is listed with 6 atoms in its primitive cell. On its own mesh of k-points, that structure's gap is zero in r²SCAN."]}, "run_times": {"relaxation_and_ground_state": ["The learned potential PET-OMat, first guess at the structure, which DFT may not use (6 atoms): 7 s on 4 vCPUs (Intel Xeon).", "r²SCAN single point, 3 runs (6 atoms, spin-polarised): from 15 s (120 k-points) to 29 s (576 k-points, light settings) on 4 vCPUs (AMD EPYC), summing to 73 s.", "r²SCAN single point, 13 runs (spin-polarised): from 10 s (6 atoms, 640 k-points, light settings) to 92 s (24 atoms, 144 k-points, light settings) on 16 vCPUs (AMD EPYC), summing to 6.6 min.", "r²SCAN relaxation, 5 runs (spin-polarised): from 16 s (6 atoms, 480 k-points, 6 steps) to 72 s (24 atoms, 120 k-points, 5 steps) on 16 vCPUs (AMD EPYC), summing to 3.2 min.", "r²SCAN single point (6 atoms, 540 k-points, spin-polarised, light settings): 97 s on 4 vCPUs (AMD EPYC).", "r²SCAN single point with band energies, 2 runs (12 atoms, 576 k-points, bands at 329 k-points, spin-polarised): 1.8 to 2.1 min each on 16 vCPUs (AMD EPYC).", "r²SCAN single point with density of states (12 atoms, 120 k-points, 960-point k-mesh for the density of states, spin-polarised): 59 s on 16 vCPUs (AMD EPYC).", "r²SCAN+SOC single point with density of states (12 atoms, 120 k-points, 960-point k-mesh for the density of states): 3.6 min on 16 vCPUs (AMD EPYC).", "Together these used 5.1 vCPU-hours."]}}